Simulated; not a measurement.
{"molecule": "IrCl(CO)3", "what": "How tricarbonylchloroiridium ionises, takes up an electron and breaks into ions, in the gas", "formula": "C3ClIrO3", "ligands": {"CO": "carbonyl"}, "about": "Each species is calculated as one molecule in vacuum, in its lowest form found. Molecules are chosen to fill series, and some have never been made.", "series": ["The ions of MCl(CO)3, in the gas", "The ions of Ir(CO)3X, in the gas", "The ions of IrCl(CO)ₙ, in the gas", "Ions by the loss of Cl from MCl(CO)3, in the gas", "Ions by the loss of X from Ir(CO)3X, in the gas", "Ions by the loss of Cl from IrCl(CO)ₙ, in the gas", "Ions by the loss of CO from MCl(CO)3, in the gas", "Ions by the loss of CO from Ir(CO)3X, in the gas", "Ions by the loss of CO from IrCl(CO)ₙ, in the gas"], "method": {"program": "PySCF 2.15.1, with density fitting. Our own code converges most of its orbitals, by direct minimisation, moves the atoms, and does some of its sums in a faster order.", "structures": "Relaxed in ωB97X-D3(BJ) and def2-TZVP (def2-SVP on C and H past 12 atoms), with core potentials beyond Kr, and with diffuse s and p functions for an anion. Differences of its forces gave the harmonic vibrations. Hirshfeld's charges and spins rest on spherical, spin-restricted Hartree–Fock atoms in their ground configurations, with fractional fillings.", "search": "A neutral's shapes, conformers and spins were searched with the learned potential OrbMol-v2, and then with DFT. Each ion was relaxed in its likely spins, first in def2-SVP, from the neutral's structure, from forms that the potential proposed and, with up to 8 atoms, from stretched and bent ones. It's the lowest form that any start reached, even if its bonds changed. Other isomers weren't searched for, and may lie lower.", "energies": "Differences of single points on those structures, with all electrons and scalar relativity (X2C), in x2c-TZVPPall with diffuse s, p and d functions (on H, x2c-TZVPall with a diffuse s). Each electronic state is the lowest found in ωB97X-D3(BJ), and the other methods start from it. Open shells are unrestricted, and so is a singlet where that was found to lower it. The main method is ωB97M-V, whose VV10 term is added after convergence, and B2GP-PLYP is a double hybrid. Each species has the spin that is lowest in ωB97M-V, unless all three other functionals put another lower. PBE0, and r²SCAN more so, tend to spread a hole or an extra electron too widely, which makes such ions too stable. An anion counts only if it holds its electron, in ωB97M-V and at its own structure, since the energy of one that doesn't depends on the basis.", "CCSD(T)": "On BHandHLYP's determinant of the same state, in x2c-QZVPPall with diffuse s to f functions (on H, x2c-TZVPPall with diffuse s and p). The empty orbitals are cut to the natural ones with fillings over about 10⁻⁴, and MP2 adds the rest. The valence is correlated, with the outer core of groups 1 to 12 and the filled d shell of groups 13 and 14. It isn't extrapolated to a complete basis.", "shared_terms": "Every method's value includes the same spin–orbit shift, from two-component X2C with Boettger's screening, in a split-valence basis, with 30% exact and 70% non-collinear Slater exchange, whose spin part is scaled where a transition metal's spin would otherwise change. In tests that scaling itself lowered a state by up to 0.14 eV (2% of an ionisation energy), and which states had it isn't recorded. The shift can also miss much of a degenerate level's lowering, which matters most in small radicals of heavy metals. Adiabatic values and thresholds are for 0 K, with the same unscaled zero-point energies. Vertical ones have none. An affinity is positive where the anion lies below the neutral.", "neutrals_whose_search_was_refined_in_PBE0-D3(BJ)_in_dft": ["Ir(CO)3", "IrCl(CO)2", "CO"]}, "checks_against_measurements": ["On 24 measured vertical ionisation energies of transition metals' compounds (d⁰ and d¹⁰ halides and oxides, metallocenes and two carbonyls), ωB97M-V is off by a mean of 0.22 eV (2.3%), which passes the limit of 5% that was set beforehand, as do its trends. It had no case like this one, so this counts as unchecked.", "On 23 measured adiabatic ionisation energies of transition metals' compounds (small oxides, carbonyls, Cp compounds and three monofluorides), ωB97M-V is off by a mean of 0.22 eV (2.9%), which passes the limit of 5% that was set beforehand, as do its trends. It had no case like this one, so this counts as unchecked.", "On 36 measured adiabatic electron affinities of transition metals' compounds (mostly oxides and carbonyls, with only two halides), ωB97M-V is off by a mean of 0.20 eV (9.8%), which passes the limit of 12% that was set beforehand, as do its trends. It had no case like this one, so this counts as unchecked.", "On 14 measured vertical detachment energies (two thirds of them of metal halides' closed-shell anions), ωB97M-V is off by a mean of 0.13 eV (2.7%), but that is too few to judge. It gave no value for 1 more. Its mean signed error is -2.0%, and its largest is 0.22 eV. Its differences between related molecules are 17% off, and 5 of the 5 that are clearly not zero have the right sign. The other methods' mean errors are PBE0-D3(BJ) 11.1% on 14, r²SCAN-D4 15.0% on 14, B2GP-PLYP-D3(BJ) 5.4% on 14, CCSD(T) 1.2% on 14.", "On 16 measured thresholds of dissociative ionisation (of halomethanes, three hydrides and three carbonyls), ωB97M-V is off by a mean of 0.25 eV (2.1%), which passes the limit of 3% that was set beforehand, as do its trends. It had no case like this one, so this counts as unchecked.", "Vertical affinities and the other thresholds have no check of their own."], "check_of_the_search": "120 of these molecules, of up to 25 atoms, were drawn at random and calculated again from other starts, with twice the search. Of 63 main-group ones, 59 kept their ionisation energies and adiabatic affinity within 0.05 eV (about 0.5% of an ionisation energy), and in 1 a value changed by over 0.2 eV or only one search found the ion. Of 57 with a transition metal, 54 kept their ionisation energies and adiabatic affinity within 0.05 eV (about 0.5% of an ionisation energy), and in none a value changed by over 0.2 eV or only one search found the ion.", "check_in_a_second_code": "Psi4 1.11 repeated ωB97M-V's single points for 56 small molecules drawn at random, from its own first guess and with no search for the electronic state. Of 99 adiabatic ionisation energies and affinities, 88 agree within 0.02 eV (about 0.2% of an ionisation energy, or 1% of an affinity), and 9 differ by over 0.1 eV. In 8 of those Psi4's total energies are the higher, as they would be if it stopped in a higher state. The median difference is 0.3 meV. ", "ionisation": {"vertical_ionisation_energy": {"eV": {"ωB97M-V": 9.06, "PBE0-D3(BJ)": 9.16, "r²SCAN-D4": 9.18, "B2GP-PLYP-D3(BJ)": 9.35, "CCSD(T)": 9.24}, "agreement": "They agree on its sign, and span 0.29 eV (3% of ωB97M-V's).", "of_which_eV": {"spin–orbit": -0.22}}, "adiabatic_ionisation_energy": {"eV": {"ωB97M-V": 8.9, "PBE0-D3(BJ)": 9.04, "r²SCAN-D4": 9.09, "B2GP-PLYP-D3(BJ)": 9.29, "CCSD(T)": 9.11}, "agreement": "They agree on its sign, and span 0.39 eV (4% of ωB97M-V's).", "of_which_eV": {"zero-point": 0.0, "spin–orbit": -0.11}}, "the_ion's_relaxation_from_the_neutral's_structure_in_ωB97M-V_eV": -0.28, "the_orbital_that_is_emptied_in_ωB97M-V": {"percent_on": {"Ir 5d": 80, "Ir 6s": 17}, "rms_radius_Å": 1.2, "without_that_electron_it_is_a": "doublet"}}, "attachment": {"vertical_electron_affinity": {"eV": {"ωB97M-V": 1.28, "PBE0-D3(BJ)": 1.45, "r²SCAN-D4": 1.51, "B2GP-PLYP-D3(BJ)": 1.27, "CCSD(T)": 1.21}, "agreement": "They agree on its sign, and span 0.30 eV (23% of ωB97M-V's).", "of_which_eV": {"spin–orbit": 0.01}}, "adiabatic_electron_affinity": {"eV": {"ωB97M-V": 1.5, "PBE0-D3(BJ)": 1.7, "r²SCAN-D4": 1.83, "B2GP-PLYP-D3(BJ)": 1.56, "CCSD(T)": 1.49}, "agreement": "They agree on its sign, and span 0.34 eV (23% of ωB97M-V's).", "of_which_eV": {"zero-point": 0.04, "spin–orbit": 0.02}}, "anion's_vertical_detachment_energy": {"eV": {"ωB97M-V": 1.77, "PBE0-D3(BJ)": 1.92, "r²SCAN-D4": 1.97, "B2GP-PLYP-D3(BJ)": 1.75, "CCSD(T)": 1.69}, "agreement": "They agree on its sign, and span 0.28 eV (16% of ωB97M-V's).", "of_which_eV": {"spin–orbit": 0.01}}, "the_ion's_relaxation_from_the_neutral's_structure_in_ωB97M-V_eV": -0.17, "the_extra_electron's_orbital_in_the_relaxed_anion_in_ωB97M-V": {"percent_on": {"C 2p": 55, "O 2p": 22, "Ir 5d": 8, "beyond the free atoms' filled and partly filled shells": 9}, "rms_radius_Å": 2.3, "without_that_electron_it_is_a": "singlet"}}, "breaking": {"a_threshold_is": "The least energy that an electron has to bring, for two parts at rest in their lowest forms. An ion can appear later than that, since no barrier or rate of breaking is calculated, and attachment happens only at the molecule's resonances, which aren't calculated either. A negative threshold means that the step gives out energy. To break a bond into neutrals or an ion pair, an electron usually has to excite the molecule first, which can take several eV more than the energy given. Only the breaks that are listed were calculated, and another, such as one within a ligand or the loss of H2 or HX, may need less.", "breaks": [{"parts": [{"species": "Ir(CO)3", "name": "tricarbonyliridium", "spins": {"Ir(CO)3": "doublet", "Ir(CO)3⁺": "singlet", "Ir(CO)3⁻": "singlet"}, "in_ωB97M-V_eV": {"adiabatic ionisation energy": 7.53, "adiabatic electron affinity": 2.43}}, {"species": "Cl", "name": "chlorine atom", "spins": {"Cl": "doublet", "Cl⁺": "triplet", "Cl⁻": "singlet"}, "in_ωB97M-V_eV": {"adiabatic ionisation energy": 12.99, "adiabatic electron affinity": 3.59}}], "thresholds": [{"bond dissociation energy at 0 K": "IrCl(CO)3 → Ir(CO)3 + Cl", "eV": {"ωB97M-V": 4.04, "PBE0-D3(BJ)": 3.93, "r²SCAN-D4": 3.91, "B2GP-PLYP-D3(BJ)": 3.98, "CCSD(T)": 4.01}, "agreement": "They agree on its sign, and span 0.13 eV (3% of ωB97M-V's).", "of_which_eV": {"zero-point": -0.08, "spin–orbit": -0.04}}, {"dissociative ionisation": "e⁻ + IrCl(CO)3 → Ir(CO)3⁺ + Cl + 2 e⁻", "eV": {"ωB97M-V": 11.58, "PBE0-D3(BJ)": 11.7, "r²SCAN-D4": 11.87, "B2GP-PLYP-D3(BJ)": 11.73, "CCSD(T)": 11.61}, "agreement": "They agree on its sign, and span 0.29 eV (3% of ωB97M-V's).", "of_which_eV": {"zero-point": -0.04, "spin–orbit": -0.04}, "dissociation_energy_of_IrCl(CO)3⁺_into_these_in_ωB97M-V_eV": 2.68}, {"dissociative ionisation": "e⁻ + IrCl(CO)3 → Ir(CO)3 + Cl⁺ + 2 e⁻", "eV": {"ωB97M-V": 17.03, "PBE0-D3(BJ)": 16.9, "r²SCAN-D4": 16.94, "B2GP-PLYP-D3(BJ)": 16.86, "CCSD(T)": 16.91}, "agreement": "They agree on its sign, and span 0.17 eV (1% of ωB97M-V's).", "of_which_eV": {"zero-point": -0.08, "spin–orbit": -0.02}, "dissociation_energy_of_IrCl(CO)3⁺_into_these_in_ωB97M-V_eV": 8.13}, {"dissociative attachment": "e⁻ + IrCl(CO)3 → Ir(CO)3⁻ + Cl", "eV": {"ωB97M-V": 1.61, "PBE0-D3(BJ)": 1.34, "r²SCAN-D4": 1.2, "B2GP-PLYP-D3(BJ)": 1.2, "CCSD(T)": 1.41}, "agreement": "They agree on its sign, and span 0.41 eV (25% of ωB97M-V's).", "of_which_eV": {"zero-point": -0.1, "spin–orbit": -0.05}, "dissociation_energy_of_IrCl(CO)3⁻_into_these_in_ωB97M-V_eV": 3.11}, {"dissociative attachment": "e⁻ + IrCl(CO)3 → Ir(CO)3 + Cl⁻", "eV": {"ωB97M-V": 0.46, "PBE0-D3(BJ)": 0.41, "r²SCAN-D4": 0.34, "B2GP-PLYP-D3(BJ)": 0.47, "CCSD(T)": 0.49}, "agreement": "They agree on its sign, and span 0.15 eV (33% of ωB97M-V's).", "of_which_eV": {"zero-point": -0.08, "spin–orbit": 0.0}, "dissociation_energy_of_IrCl(CO)3⁻_into_these_in_ωB97M-V_eV": 1.96}, {"ion pair": "e⁻ + IrCl(CO)3 → Ir(CO)3⁺ + Cl⁻ + e⁻", "eV": {"ωB97M-V": 7.99, "PBE0-D3(BJ)": 8.18, "r²SCAN-D4": 8.3, "B2GP-PLYP-D3(BJ)": 8.22, "CCSD(T)": 8.09}, "agreement": "They agree on its sign, and span 0.31 eV (4% of ωB97M-V's).", "of_which_eV": {"zero-point": -0.04, "spin–orbit": 0.0}}]}, {"parts": [{"species": "IrCl(CO)2", "name": "dicarbonylchloroiridium", "spins": {"IrCl(CO)2": "singlet", "IrCl(CO)2⁺": "doublet", "IrCl(CO)2⁻": "doublet"}, "in_ωB97M-V_eV": {"adiabatic ionisation energy": 9.26, "adiabatic electron affinity": 2.02}}, {"species": "CO", "name": "carbon monoxide", "spins": {"CO": "singlet", "CO⁺": "doublet"}, "in_ωB97M-V_eV": {"adiabatic ionisation energy": 14.21}, "notes": ["No form of CO⁻ was found that holds its electron and lies less than 1 eV above CO, in ωB97X-D3(BJ) and without zero-point energy."]}], "thresholds": [{"bond dissociation energy at 0 K": "IrCl(CO)3 → IrCl(CO)2 + CO", "eV": {"ωB97M-V": 1.46, "PBE0-D3(BJ)": 1.56, "r²SCAN-D4": 1.55, "B2GP-PLYP-D3(BJ)": 1.51, "CCSD(T)": 1.4}, "agreement": "They agree on its sign, and span 0.16 eV (11% of ωB97M-V's).", "of_which_eV": {"zero-point": -0.09, "spin–orbit": -0.01}}, {"dissociative ionisation": "e⁻ + IrCl(CO)3 → IrCl(CO)2⁺ + CO + 2 e⁻", "eV": {"ωB97M-V": 10.72, "PBE0-D3(BJ)": 10.97, "r²SCAN-D4": 10.99, "B2GP-PLYP-D3(BJ)": 11.19, "CCSD(T)": 10.93}, "agreement": "They agree on its sign, and span 0.47 eV (4% of ωB97M-V's).", "of_which_eV": {"zero-point": -0.1, "spin–orbit": -0.13}, "dissociation_energy_of_IrCl(CO)3⁺_into_these_in_ωB97M-V_eV": 1.83}, {"dissociative ionisation": "e⁻ + IrCl(CO)3 → IrCl(CO)2 + CO⁺ + 2 e⁻", "eV": {"ωB97M-V": 15.68, "PBE0-D3(BJ)": 15.54, "r²SCAN-D4": 15.38, "B2GP-PLYP-D3(BJ)": 15.54, "CCSD(T)": 15.4}, "agreement": "They agree on its sign, and span 0.30 eV (2% of ωB97M-V's).", "of_which_eV": {"zero-point": -0.08, "spin–orbit": -0.01}, "dissociation_energy_of_IrCl(CO)3⁺_into_these_in_ωB97M-V_eV": 6.78}, {"dissociative attachment": "e⁻ + IrCl(CO)3 → IrCl(CO)2⁻ + CO", "eV": {"ωB97M-V": -0.56, "PBE0-D3(BJ)": -0.51, "r²SCAN-D4": -0.6, "B2GP-PLYP-D3(BJ)": -0.65, "CCSD(T)": -0.67}, "agreement": "They agree on its sign, and span 0.16 eV (29% of ωB97M-V's).", "of_which_eV": {"zero-point": -0.13, "spin–orbit": -0.02}, "dissociation_energy_of_IrCl(CO)3⁻_into_these_in_ωB97M-V_eV": 0.94}, {"ion pair": "e⁻ + IrCl(CO)3 → IrCl(CO)2⁻ + CO⁺ + e⁻", "eV": {"ωB97M-V": 13.65, "PBE0-D3(BJ)": 13.46, "r²SCAN-D4": 13.24, "B2GP-PLYP-D3(BJ)": 13.38, "CCSD(T)": 13.33}, "agreement": "They agree on its sign, and span 0.41 eV (3% of ωB97M-V's).", "of_which_eV": {"zero-point": -0.13, "spin–orbit": -0.02}}]}], "notes": ["In ωB97M-V the lowest dissociative ionisation here is e⁻ + IrCl(CO)3 → IrCl(CO)2⁺ + CO + 2 e⁻, at 10.72 eV. It's the lowest in the other methods too.", "In ωB97M-V the lowest dissociative attachment here is e⁻ + IrCl(CO)3 → IrCl(CO)2⁻ + CO, at -0.56 eV. It's the lowest in the other methods too."]}, "structures": [{"species": "IrCl(CO)3", "spin": "singlet", "spins_relaxed": ["singlet", "triplet"], "starts_relaxed": {"by the learned potential": 22, "by DFT": 11}, "in_ωB97X-D3(BJ)": {"parts": [{"part": "Ir", "count": 1, "Hirshfeld_charge_e": 0.03}, {"part": "Cl", "count": 1, "distances_Å": {"Ir–Cl": 2.324}, "Hirshfeld_charge_e": -0.27}, {"part": "CO", "count": 1, "distances_Å": {"Ir–C": 1.864}, "Hirshfeld_charge_e": 0.0}, {"part": "CO", "count": 2, "distances_Å": {"Ir–C": 1.948}, "Hirshfeld_charge_e": 0.12}], "angles_degrees": {"C–Ir–C": [92, 176], "C–Ir–Cl": [88, 180]}, "zero_point_energy_eV": 0.732, "harmonic_wavenumbers_cm⁻¹": "44 83 90 93 109 356 362 368 432 474 503 518 548 595 611 2147 2196 2280", "atoms_Å": "Ir 0.000 0.000 0.000; Cl -1.338 -0.307 -1.874; C 1.073 0.250 1.503; O 1.730 0.403 2.422; C 1.463 -0.808 -1.001; O 2.295 -1.279 -1.596; C -1.550 0.781 0.884; O -2.460 1.228 1.377"}}, {"species": "IrCl(CO)3⁺", "spin": "doublet", "⟨S²⟩_in_ωB97M-V": 0.75, "starts_relaxed": {"by the learned potential": 21, "by DFT": 6}, "in_ωB97X-D3(BJ)": {"parts": [{"part": "Ir", "count": 1, "Hirshfeld_charge_e": 0.32, "Hirshfeld_spin": 0.77}, {"part": "Cl", "count": 1, "distances_Å": {"Ir–Cl": 2.247}, "Hirshfeld_charge_e": -0.04, "Hirshfeld_spin": 0.19}, {"part": "CO", "count": 1, "distances_Å": {"Ir–C": 1.952}, "Hirshfeld_charge_e": 0.21, "Hirshfeld_spin": 0.04}, {"part": "CO", "count": 2, "distances_Å": {"Ir–C": 1.992}, "Hirshfeld_charge_e": 0.25, "Hirshfeld_spin": 0.0}], "angles_degrees": {"C–Ir–C": [93, 174], "C–Ir–Cl": [87, 159]}, "zero_point_energy_eV": 0.731, "harmonic_wavenumbers_cm⁻¹": "68 88 92 94 121 328 354 400 418 418 424 438 530 544 561 2272 2299 2349", "atoms_Å": "Ir 0.000 0.000 0.000; Cl -1.416 -0.833 -1.534; C 1.073 0.107 1.627; O 1.662 0.093 2.581; C 1.465 -0.872 -1.030; O 2.262 -1.372 -1.632; C -1.594 0.821 0.870; O -2.508 1.268 1.329"}}, {"species": "IrCl(CO)3⁻", "spin": "doublet", "⟨S²⟩_in_ωB97M-V": 0.77, "starts_relaxed": {"by the learned potential": 18, "by DFT": 6}, "in_ωB97X-D3(BJ)": {"parts": [{"part": "Ir", "count": 1, "Hirshfeld_charge_e": -0.11, "Hirshfeld_spin": 0.2}, {"part": "Cl", "count": 1, "distances_Å": {"Ir–Cl": 2.409}, "Hirshfeld_charge_e": -0.39, "Hirshfeld_spin": 0.05}, {"part": "CO", "count": 1, "distances_Å": {"Ir–C": 1.835}, "Hirshfeld_charge_e": -0.16, "Hirshfeld_spin": 0.11}, {"part": "CO", "count": 2, "distances_Å": {"Ir–C": 1.92}, "Hirshfeld_charge_e": -0.17, "Hirshfeld_spin": 0.32}], "angles_degrees": {"C–Ir–C": [93, 168], "C–Ir–Cl": [88, 168]}, "zero_point_energy_eV": 0.691, "harmonic_wavenumbers_cm⁻¹": "31 84 88 93 105 292 374 387 413 439 498 525 548 586 596 1986 2008 2096", "atoms_Å": "Ir 0.000 0.000 0.000; Cl -1.487 -0.669 -1.773; C 1.043 0.157 1.502; O 1.707 0.275 2.441; C 1.463 -0.636 -1.068; O 2.331 -1.103 -1.672; C -1.473 0.931 0.806; O -2.380 1.413 1.335"}}], "run_times": ["search over shapes, conformers and spins, with the learned potential OrbMol-v2 (8 atoms): 22 s on 4 vCPUs (AMD EPYC).", "ωB97X-D3(BJ) relaxations of a neutral species, with its vibrations, and its single points in four functionals and with spin–orbit coupling, and its ions at that structure, its Hartree–Fock orbitals and its dipole in small fields, in PySCF, 3 runs (6 to 8 atoms): 390 to 2,283 s each on 8 vCPUs (AMD EPYC).", "CCSD(T) in a quadruple-zeta basis, in PySCF, 12 runs (7 to 8 atoms): 336 to 9,360 s each on 32 vCPUs (AMD EPYC, Intel Xeon).", "search over the ions' shapes, conformers and spins, with the learned potential OrbMol-v2, 3 runs (6 to 8 atoms): 30 to 43 s each on 4 vCPUs (AMD EPYC).", "ωB97X-D3(BJ) relaxations of a cation, with its vibrations, and its single points in four functionals and with spin–orbit coupling, in PySCF, 3 runs (6 to 8 atoms): 483 to 1,112 s each on 8 vCPUs (AMD EPYC, Intel Xeon).", "ωB97X-D3(BJ) relaxations of an anion, with its vibrations, and its single points in four functionals and with spin–orbit coupling, in PySCF, 3 runs (6 to 8 atoms): 670 to 1,493 s each on 8 vCPUs (AMD EPYC, Intel Xeon).", "ωB97X-D3(BJ) relaxations of a neutral species, with its vibrations, and its single points in four functionals and with spin–orbit coupling, and its ions at that structure, its Hartree–Fock orbitals and its dipole in small fields, in PySCF, 2 runs (1 to 2 atoms): 20 to 21 s each on 4 vCPUs (AMD EPYC).", "CCSD(T) in a quadruple-zeta basis, in PySCF, 5 runs (1 to 2 atoms): 6 to 11 s each on 4 vCPUs (AMD EPYC).", "ωB97X-D3(BJ) relaxations of a cation, with its vibrations, and its single points in four functionals and with spin–orbit coupling, in PySCF, 2 runs (1 to 2 atoms): 14 to 26 s each on 4 vCPUs (AMD EPYC).", "ωB97X-D3(BJ) relaxations of an anion, with its vibrations, and its single points in four functionals and with spin–orbit coupling, in PySCF (1 atoms): 13 s on 4 vCPUs (AMD EPYC).", "CCSD(T) in a quadruple-zeta basis, in PySCF, 6 runs (6 atoms): 273 to 3,357 s each on 16 vCPUs (AMD EPYC).", "ωB97X-D3(BJ) relaxations of an anion, in PySCF (2 atoms): 14 s on 4 vCPUs (AMD EPYC)."]}